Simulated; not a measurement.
{"film": "amorphous In–Ga–Zn oxide (In:Ga:Zn = 1:1:2)", "defect": "an oxygen vacancy", "method": "Plane-wave PAW DFT in VASP 6.6.1, with the potentials In_d, Ga_d_GW, Zn, O and H, at 450 eV, in a periodic amorphous cell of about 72 metal atoms, made self-consistent at the one k-point (¼, ¼, ¼). Each run begins with a rough one in PBEsol, which in a charged cell gives a BRMIX warning, as it starts from neutral atoms. Every run is a single point at a structure that r²SCAN relaxed in our DFT code, in a cell that a learned potential had quenched. A defect's structure is a minimum from a search about one site. It needn't be the lowest there, nor its charge the stable one. The cell has one defect for about 100 O, and a uniform background cancels any charge. Its O are matched to the perfect film's by the least movement, which also names any vacant site, and a distance from the defect is from the nearest of that site and its H. r²SCAN and LAK are meta-GGAs, and HSE06 is a screened hybrid. A hyperfine coupling, as ESR or ENDOR sees it, is between the cell's one unpaired electron and a nucleus, with the atoms at rest, scalar relativity and no spin–orbit coupling. It has an isotropic (Fermi contact) part and a dipolar one, and its principal values include both. The core's polarisation is included for O, and left out for the metals. The nuclear g-factors are 5.586 for ¹H, −0.758 for ¹⁷O, 1.231 for ¹¹⁵In, 1.344 for ⁶⁹Ga and 0.350 for ⁶⁷Zn, from PySCF's table. An atom's spin is that within its own sphere, so the atoms' spins add up to less than one, and H's small sphere holds only about 37% of a neutral H atom's. The spread is the share of the atoms over which the spin lies, by the participation ratio of their spins' sizes. The pattern's standard deviation is that in field of all the ESR lines together, resolved splittings included, from the couplings of all the cell's In, Ga and H, taken as those isotopes, over all directions, at a g of 2 and in a much greater field. It isn't one line's width, and where one nucleus gives most of it, ESR may see separate lines. In, Ga and Zn count as bonded to O within 2.65, 2.35 and 2.5 Å, and to H within 2.45, 2.2 and 2.25, and H to O within 1.3.", "film's_making": "The film is modelled by 8 cubic, periodic and stoichiometric cells of 162 atoms, with no surface and no hydrogen of their own. A learned potential cooled each from a melt, at 30 K/ps from 1,900 to 700 K, at no pressure. Most compositions were cooled more slowly, but those like this one then tend to crystallise. r²SCAN relaxed the cells to zero pressure, though a cube keeps a shear stress of about 1 GPa, and aged them: it put a vacancy (neutral, and +2) or a proton at each O, or a hydride beside each metal atom, relaxed, undid that and relaxed again, and kept any form that was over 0.04 eV lower with no O–O or metal–metal bond. A wider search can still find lower ones. A sputtered or ALD film isn't made so, and its structure may differ.", "known_errors": "Such a form is almost never the stable one, and many sites have none. Of about 2,100, 99% lay over the mean of the two neighbouring charges in HSE06, and a neutral H atom by 1.7 to 3.2 eV. In eight small radicals in r²SCAN, each element's largest principal values were on average within 3% of those of PySCF with all electrons. In another, whose spin lies in a p orbital of O, r²SCAN's isotropic part there was 50% too large, and HSE06's 4%. At a Zn with spin in its d shell, the core's term that is left out can exceed the isotropic coupling. In six defects' cells in r²SCAN, four k-points moved the largest isotropic coupling by at most 3%, though in three the gap closed, so a larger cell, which wasn't tried, might not hold the electron so. LAK's and HSE06's values are at r²SCAN's structure, and would differ at their own. No second code has repeated a film.", "lab_check": "Against the largest principal values at ten nuclei, of interstitial Zn in ZnSe, H in CaF₂, muonium in MgO and the radicals ZnH, GaO and InO, HSE06's median miss was 5%, with eight within 30%, which passes our bars of 15% and three quarters. r²SCAN's was 5%, and LAK's 6%. But the only Ga and In among them, in GaO and InO, were 46 and 68% too small in HSE06, 30 and 44% in r²SCAN, and 10 and 12% in LAK. We found no measured coupling of a vacancy, or in a film.", "series": "Hyperfine couplings: oxygen vacancies in amorphous In–Ga–Zn oxide (In:Ga:Zn = 1:1:2)", "cell": {"name": "cell 6, site 120", "atoms_with_no_defect": "In18 Ga18 Zn36 O90", "side_Å": 12.8, "film's_density_g/cm³": 5.67}, "charge": "+1", "metals_about_the_vacant_site_in_the_perfect_film": "GaZn3", "atoms_within_4_Å_of_the_defect_or_described_below,_by_their_numbers_in_this_cell,_xyz_in_Å": "the vacant site: 0.00 0.00 0.00; Ga 28: 0.73 0.54 -1.57; Zn 48: -1.87 0.69 0.54; Zn 45: 0.24 -1.91 1.05; Zn 66: 1.16 1.18 1.50; O 76: 0.74 -0.55 2.33; O 90: -2.45 -1.07 0.00; O 97: -0.45 2.43 1.17; O 93: -0.14 -0.59 -2.72; O 159: 2.46 -0.01 -1.32; O 117: -0.01 2.17 -1.85; In 0: -1.57 -1.75 -1.74; O 129: -0.54 -2.99 -0.36; O 105: -2.12 0.39 2.45; O 158: 2.43 2.23 0.41; O 103: 2.22 -2.34 0.90; O 132: -2.80 1.95 -0.65; In 1: 0.66 3.51 -0.38; Zn 69: 2.83 -2.01 -1.07; Ga 18: 3.66 1.22 -0.61; O 83: -1.07 -2.98 2.32; In 2: -0.41 0.50 3.93; In 4: -1.96 3.10 -2.45", "about_this_form": ["In r²SCAN this form's highest filled level lies over the conduction edge or within 0.6 eV of it, so in a larger cell the band may take its electrons."], "electrons": "one more than O²⁻, OH⁻, H⁻ and H₂ need", "spin's_spread": {"r²SCAN": 0.08, "LAK": 0.074, "HSE06": 0.064}, "atom_with_the_most_spin_in_its_sphere": {"r²SCAN": "Ga 28", "LAK": "Ga 28", "HSE06": "Ga 28"}, "nuclei,_which_are_any_H_and_the_atoms_with_the_most_spin_or_contact_density": [{"nucleus": "⁶⁹Ga of atom 28", "neighbours": "O at 1.81, 1.83 and 1.84 Å; nearest metal Ga at 3.16 Å", "from_the_defect_Å": 1.81, "in_the_perfect_film": "O at 1.83, 1.85, 1.85 and 1.86 Å; nearest metal Zn at 3.13 Å", "moved_from_there_Å": 0.05, "spin_in_s,_p_and_d": {"r²SCAN": "0.048 0.055 0.015", "LAK": "0.049 0.057 0.015", "HSE06": "0.051 0.060 0.017"}, "isotropic_coupling_MHz": {"r²SCAN": 939, "LAK": 959, "HSE06": 968}, "principal_values_MHz": {"r²SCAN": [894, 899, 1022], "LAK": [909, 913, 1054], "HSE06": [921, 925, 1059]}}, {"nucleus": "¹⁷O of atom 117", "neighbours_(and_how_many_O_each_metal_has)": "Ga at 1.81 Å (3 O), In at 2.10 Å (6 O), In at 2.25 Å (6 O)", "from_the_defect_Å": 2.85, "in_the_perfect_film": "Ga at 1.83 Å (4 O), In at 2.10 Å (6 O), In at 2.21 Å (6 O)", "moved_from_there_Å": 0.08, "spin_in_s,_p_and_d": {"r²SCAN": "0.005 0.055 0.000", "LAK": "0.005 0.058 0.000", "HSE06": "0.006 0.055 0.000"}, "isotropic_coupling_MHz": {"r²SCAN": -45.7, "LAK": -47.0, "HSE06": -46.7}, "principal_values_MHz": {"r²SCAN": [-34.2, -34.9, -68.0], "LAK": [-35.7, -36.3, -69.1], "HSE06": [-34.6, -35.5, -70.1]}}, {"nucleus": "¹⁷O of atom 159", "neighbours_(and_how_many_O_each_metal_has)": "Ga at 1.83 Å (3 O), Ga at 1.86 Å (4 O), Zn at 2.05 Å (4 O)", "from_the_defect_Å": 2.79, "in_the_perfect_film": "Ga at 1.85 Å (4 O), Ga at 1.85 Å (4 O), Zn at 2.04 Å (4 O)", "moved_from_there_Å": 0.13, "spin_in_s,_p_and_d": {"r²SCAN": "0.006 0.053 0.000", "LAK": "0.006 0.056 0.000", "HSE06": "0.007 0.053 0.000"}, "isotropic_coupling_MHz": {"r²SCAN": -57.5, "LAK": -59.2, "HSE06": -58.1}, "principal_values_MHz": {"r²SCAN": [-46.7, -46.9, -78.9], "LAK": [-48.5, -48.6, -80.5], "HSE06": [-46.9, -47.1, -80.2]}}, {"nucleus": "⁶⁷Zn of atom 48", "neighbours": "O at 1.93, 1.94, 1.97 and 2.33 Å; nearest metal Zn at 2.59 Å", "from_the_defect_Å": 2.06, "in_the_perfect_film": "O at 1.95, 1.97, 1.98 and 2.00 Å; nearest metal Zn at 2.64 Å", "moved_from_there_Å": 0.11, "spin_in_s,_p_and_d": {"r²SCAN": "0.010 0.010 0.007", "LAK": "0.009 0.010 0.008", "HSE06": "0.012 0.012 0.006"}, "isotropic_coupling_MHz": {"r²SCAN": 47.4, "LAK": 39.4, "HSE06": 51.2}, "principal_values_MHz": {"r²SCAN": [44.4, 44.9, 52.8], "LAK": [36.0, 36.6, 45.7], "HSE06": [47.9, 48.5, 57.1]}}, {"nucleus": "⁶⁷Zn of atom 66", "neighbours": "O at 1.96, 1.98, 1.99 and 2.07 Å; nearest metal In at 2.98 Å", "from_the_defect_Å": 2.23, "in_the_perfect_film": "O at 2.05, 2.06, 2.07, 2.09 and 2.10 Å; nearest metal In at 2.94 Å", "moved_from_there_Å": 0.17, "spin_in_s,_p_and_d": {"r²SCAN": "0.005 0.004 0.007", "LAK": "0.003 0.003 0.008", "HSE06": "0.005 0.005 0.007"}, "isotropic_coupling_MHz": {"r²SCAN": 21.1, "LAK": 15.2, "HSE06": 21.8}, "principal_values_MHz": {"r²SCAN": [18.5, 20.3, 24.6], "LAK": [12.3, 14.2, 19.1], "HSE06": [19.1, 20.7, 25.6]}}, {"nucleus": "¹¹⁵In of atom 4", "neighbours": "O at 2.09, 2.16, 2.19, 2.25, 2.27 and 2.29 Å; nearest metal Zn at 3.01 Å", "from_the_defect_Å": 4.41, "in_the_perfect_film": "O at 2.10, 2.17, 2.21, 2.21, 2.25 and 2.28 Å; nearest metal Zn at 3.01 Å", "moved_from_there_Å": 0.04, "spin_in_s,_p_and_d": {"r²SCAN": "0.003 0.001 0.000", "LAK": "0.003 0.000 0.000", "HSE06": "0.003 0.001 0.000"}, "isotropic_coupling_MHz": {"r²SCAN": 96.2, "LAK": 70.1, "HSE06": 80.9}, "principal_values_MHz": {"r²SCAN": [95.0, 95.3, 98.4], "LAK": [68.7, 69.1, 72.4], "HSE06": [79.5, 79.8, 83.3]}}], "ESR_pattern's_standard_deviation_mT": {"whole": {"r²SCAN": 41.0, "LAK": 40.0, "HSE06": 40.6}, "without_the_nucleus_that_adds_most": {"r²SCAN": 16.4, "LAK": 11.3, "HSE06": 12.2}}, "run_times": ["r²SCAN single point with spin, and hyperfine couplings, in VASP (161 atoms): 2,086 s on 16 vCPUs (AMD EPYC).", "LAK single point with spin, and hyperfine couplings, in VASP (161 atoms): 1,534 s on 16 vCPUs (Intel Xeon).", "HSE06 single point with spin, and hyperfine couplings, in VASP (161 atoms): 3,188 s on 32 vCPUs (AMD EPYC)."]}